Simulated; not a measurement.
{"formula": "K2Cu2NpS4", "space_group": "C2/m", "property": "electric field gradients and quadrupole couplings", "method": {"name": "r²SCAN", "program": "dft", "known_error": "In our tests on 74 crystals, none a known magnet or with a U, 83 quadrupole couplings lay typically 10% from the measured ones, but small ones can be far off, and in four salts with nearly degenerate d orbitals Fe's Mössbauer splittings were mostly 1.6 to 3 times too large."}, "notes": ["The gradients are for atoms at rest. Vzz is the tensor's principal value of largest size. A coupling is the size of eQVzz/h, for the isotope's tabulated quadrupole moment Q (Stone, IAEA, INDC(NDS)-0833, 2021). A site's number counts its element's sites in the structure's order.", "Spin–orbit coupling is left out, which can move the gradients at and beside Np. In our tests it moved some heavy elements' by next to nothing, and Bi's in Bi₂Se₃ by over half.", "The gradients are those of the magnetic state, whose order, uneven filling of the orbitals or slight distortion can give a site a gradient or an asymmetry that the structure's symmetry forbids. Where it makes a site's atoms differ, the largest is given. An NQR line leaves out the hyperfine field of that order, which would split it.", "The remaining notes are on the crystal's structure and ground state.", "A partly filled 5f shell has several states in r²SCAN, and a calculation can end in one that is up to 0.1 eV per atom above the lowest, with another gap and another ranking of the magnetic orders.", "The ground state's moments on neptunium are the spins alone, without the orbital moments that spin–orbit coupling brings. The real moments on neptunium, and their order, may be quite different, or they may vanish.", "r²SCAN puts the filled 5f levels of neptunium too high and the empty ones too low, so the real gap may be much wider than r²SCAN's.", "r²SCAN can choose the wrong magnetic order, or give one to a crystal that really has none."], "caution": "The crystal's structure or ground state is in some doubt; see the notes after the results.", "structure": {"cell": {"a": 14.307, "b": 3.946, "c": 7.553, "beta": 109.97}, "sites": [["K", "4i", 0.1361, 0, 0.5631], ["Cu", "4i", 0.3186, 0, 0.0135], ["Np", "2a", 0, 0, 0], ["S", "4i", 0.1997, 0, 0.1716], ["S", "4i", 0.478, 0, 0.2329]], "relaxed_in": "r²SCAN", "starting_structure": "a calculated one from the Alexandria database"}, "values": {"sites": {"K": {"Vzz_1e21_V_per_m2": -1.03, "asymmetry": 0.19, "isotope": "39K", "quadrupole_coupling_size_MHz": 1.5, "highest_NQR_line_MHz": 0.755}, "Cu": {"Vzz_1e21_V_per_m2": -1.42, "asymmetry": 0.73, "Vzz_axis": "along b", "isotope": "63Cu", "quadrupole_coupling_size_MHz": 7.55, "highest_NQR_line_MHz": 4.1}, "Np": {"Vzz_1e21_V_per_m2": null}, "S1": {"Vzz_1e21_V_per_m2": -4.24, "asymmetry": 0.14, "isotope": "33S", "quadrupole_coupling_size_MHz": 7.11, "highest_NQR_line_MHz": 3.56}, "S2": {"Vzz_1e21_V_per_m2": 4.03, "asymmetry": 0.13, "isotope": "33S", "quadrupole_coupling_size_MHz": 6.77, "highest_NQR_line_MHz": 3.39}}}, "ground_state": {"method": "r²SCAN", "program": "dft", "energy_above_hull_meV_per_atom": 0, "magnetic_order": "ferromagnetic", "kind_of_order_is_decided_in_this_method": false}, "notes_on_the_results": {"notes": ["In 10²¹ V/m², Vzz comes out as +10.2 (asymmetry 0.29) at Np. That isn't given as a value, since the f shell may be partly filled, and this calculation can't be relied on for which of its orbitals are filled.", "By Löwdin's projections, Cu's d orbitals hold 9.77 electrons, and dxy + dx²−y² − (dxz + dyz)/2 − dz² is −0.03, with z along the axis of Vzz. These counts move charge from anions to cations, so they compare only between sites with like neighbours, and to about 0.03 electron. A positive imbalance makes Vzz more positive, but uneven p orbitals, which aren't counted, often outweigh it.", "The remaining notes are on the crystal's structure and ground state.", "The magnetic order is undecided, since the lowest states are too close to rank with confidence."]}, "run_times": {"this_property": ["r²SCAN single point with electric field gradients (9 atoms, 240 k-points, spin-polarised): 21 s on 16 vCPUs (AMD EPYC).", "r²SCAN single point (9 atoms, 240 k-points, spin-polarised): 22 s on 16 vCPUs (AMD EPYC).", "Together these used 11 vCPU-minutes."]}}